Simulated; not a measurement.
{"formula": "HgZr4(PO4)6", "space_group": "R-3", "property": "electric field gradients and quadrupole couplings", "method": {"name": "r²SCAN", "program": "dft", "known_error": "These runs use's own PAW data, which differ from the ground state's."}, "notes": ["The gradients are for atoms at rest. Vzz is the tensor's principal value of largest size. A coupling is the size of eQVzz/h, for the isotope's tabulated quadrupole moment Q (Stone, IAEA, INDC(NDS)-0833, 2021). A site's number counts its element's sites in the structure's order.", "Spin–orbit coupling is left out, which can move the gradients at and beside Hg. In our tests it moved some heavy elements' by next to nothing, and Bi's in Bi₂Se₃ by over half.", "We haven't compared a gradient at Hg with measurement, so the known error doesn't cover it.", "The remaining notes are on the crystal's structure and ground state.", "The gap in r²SCAN is typically 20 to 30% too narrow, by our tests."], "caution": "Some of these results are doubtful; see the notes after them.", "values": {"sites": {"Hg": {"Vzz_1e21_V_per_m2": -15.6, "asymmetry": 0.0, "Vzz_axis": "along c", "isotope": "201Hg", "quadrupole_coupling_size_MHz": 146, "highest_NQR_line_MHz": 73.1}, "Zr1": {"Vzz_1e21_V_per_m2": -2.61, "asymmetry": 0.0, "isotope": "91Zr", "quadrupole_coupling_size_MHz": 11.1, "highest_NQR_line_MHz": 3.34}, "Zr2": {"Vzz_1e21_V_per_m2": 3.8, "asymmetry": 0.0, "isotope": "91Zr", "quadrupole_coupling_size_MHz": 16.2, "highest_NQR_line_MHz": 4.85}, "P": {"Vzz_1e21_V_per_m2": -1.5, "asymmetry": 0.86}, "O1": {"Vzz_1e21_V_per_m2": 8.98, "asymmetry": 0.02, "isotope": "17O", "quadrupole_coupling_size_MHz": 5.56, "highest_NQR_line_MHz": 1.67}, "O2": {"Vzz_1e21_V_per_m2": 8.77, "asymmetry": 0.73, "isotope": "17O", "quadrupole_coupling_size_MHz": 5.43, "highest_NQR_line_MHz": 1.5}, "O3": {"Vzz_1e21_V_per_m2": 8.96, "asymmetry": 0.09, "isotope": "17O", "quadrupole_coupling_size_MHz": 5.55, "highest_NQR_line_MHz": 1.66}, "O4": {"Vzz_1e21_V_per_m2": 8.81, "asymmetry": 0.05, "isotope": "17O", "quadrupole_coupling_size_MHz": 5.45, "highest_NQR_line_MHz": 1.64}}}, "structure": {"cell": {"a": 8.89, "c": 22.518}, "sites": [["Hg", "3a", 0, 0, 0], ["Zr", "6c", 0, 0, 0.1484], ["Zr", "6c", 0, 0, 0.3623], ["P", "18f", 0.0101, 0.2921, 0.7466], ["O", "18f", 0.0077, 0.1954, 0.8035], ["O", "18f", 0.0204, 0.834, 0.917], ["O", "18f", 0.0337, 0.2049, 0.6923], ["O", "18f", 0.0338, 0.21, 0.4109]], "relaxed_in": "r²SCAN", "starting_structure": "a guess, made by putting other elements into another crystal's structure, and relaxing or resizing it with learned potentials"}, "ground_state": {"method": "r²SCAN", "program": "dft", "energy_above_hull_meV_per_atom": 0, "magnetic_order": "none"}, "notes_on_the_results": {"notes": ["Where the asymmetry is near 1, Vzz's sign and axis say little."]}, "run_times": {"this_property": ["r²SCAN single point with electric field gradients (35 atoms, 98 k-points): 59 s on 4 vCPUs (Intel Xeon)."]}}